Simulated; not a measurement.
{"formula": "MgZr4Cu", "space_group": "P4/mmm", "property": "optical response and colour of a metal", "method": {"name": "r²SCAN", "program": "dft", "known_error": "In our tests on 21 metals, its reflectance near 633 nm missed the measured one by 4 percentage points in the median, but by 19 to 28 in copper, TiN and AuAl₂, and in an earlier test by 38 in VN."}, "notes": ["The spectrum is that of independent particles, without local fields or spin–orbit coupling. The free electrons' damping isn't calculated, but taken as 0.1 eV. The transitions between bands are smeared by 0.1 eV, and their lifetimes, which would smooth peaks and dips, are left out.", "A reflectance is a flat surface's at normal incidence, and the colour is that of its mirror reflection in daylight. They and ε are means over polarisations. The film is free-standing and has that mean ε, and the sunlight is AM1.5G. The sphere is far smaller than the wavelength, and a value for a range is a mean over photon energy. The dip is the lowest clear local minimum from 390 to 750 nm, and its place is only rough.", "The lowest plasmon is taken as the first energy at which ε₁ rises through zero with an ε₂ under 2, or under 5 if that zero is sharp. The strongest peak of energy loss can lie far higher. Over 8 eV ε₁ often grazes zero, so the plasmon can be many eV wide, and another zero could have counted. Its energy hasn't been tested against measurement."], "structure": {"cell": {"a": 3.167, "c": 12.723}, "sites": [["Mg", "1a", 0, 0, 0], ["Zr", "2g", 0, 0, 0.3633], ["Zr", "2h", 0.5, 0.5, 0.1899], ["Cu", "1d", 0.5, 0.5, 0.5]], "relaxed_in": "r²SCAN", "starting_structure": "a calculated one from the Alexandria database"}, "values": {"unscreened_plasma_energy_of_free_electrons_eV": 2.96, "least_unscreened_plasma_energy_over_polarisations_eV": 2.03, "polarisation_of_plasmon_and_onset": "across c", "lowest_plasmon_eV": 13.56, "interband_onset_eV": null, "reflectance_percent": {"450 nm": 60, "550 nm": 56, "633 nm": 60, "650 nm": 61}, "permittivity_at_633_nm": {"ε1": -5.4, "ε2": 23}, "dip_in_reflectance": {"wavelength_nm": 560, "reflectance_percent": 55}, "interband_ε2": {"0.5 eV": 63, "0.75 eV": 56, "1 eV": 44, "1.25 eV": 43, "1.5 eV": 31, "2 eV": 22, "3 eV": 15, "5 eV": 7.1}, "plasmonic_quality_−ε1/ε2_at_633_nm": 0.24, "colour_CIELAB": {"L*": 80, "a*": 3, "b*": -2, "C*": 3}, "sunlight_absorbed_by_an_opaque_piece_percent": 38, "daylight_through_a_10_nm_film_percent": 21, "width_of_hyperbolic_range_eV": 0.0, "absorption_of_a_small_sphere_in_water_um2_per_um3": {"400 to 700 nm": 13, "700 to 1350 nm": 4.1}, "mean_interband_ε2_from_800_to_2500_nm": 46}, "ground_state": {"method": "r²SCAN", "program": "dft", "energy_above_hull_meV_per_atom": 12, "magnetic_order": "none"}, "notes_on_the_results": {"notes": ["The DFT code found the electrons' ground state again for the spectrum, with its own PAW datasets, at the structure that an earlier build had relaxed. The spectrum's ε₁ includes, at each photon energy, the part from the empty bands above those that are summed, and from the atoms' cores where their datasets allow that.", "The free electrons' plasma energy is 2.96 eV (3.3 across c and 2.0 along c). The plasmon is given for light polarised across c, where the crystal conducts best. That polarisation's ε₁ first rises through zero at 0.76 eV, but with an ε₂ of 45 that is too damped to count as a plasmon. The lowest zero that is sharp, or has little loss, is the plasmon at 13.56 eV.", "Up to 8 eV, the mean ε₂ of the transitions between bands has a local peak of 4.6 at 7.5 eV. For light polarised across c, the ε₂ of the transitions between bands is already over 1 at 0.3 eV, the lowest energy that is looked at, so no onset is given. A clear window, in which it stays under 1 just above the plasmon, is looked for only where the plasmon lies under 5 eV.", "At 633 nm, by axis, ε is −1.6 + 22i across c and −13 + 25i along c. Depending on the polarisation, it reflects 56% across c and 68% along c, a contrast of 12 points.", "Between 0.5 and 5 eV, a small sphere of it in water absorbs with its most prominent peak at 3.92 eV, where its cross-section for each volume is 58 μm² per μm³ and ε is −2.9 + 5.9i for the polarisation that absorbs most. By 5 eV that cross-section has risen further, to 71. The sphere's plasmon needs ε₁ near −3.5 and a small ε₂.", "From 0.3 eV, the lowest energy that is looked at, to 0.75 eV, ε₁ is negative for one polarisation and positive for another, and that is the widest of several such stretches. But to count as hyperbolic it has to be larger in size than ε₂ in both, and no such range is 0.05 eV wide. Within that stretch it comes nearest at 0.52 eV, where ε is −24 + 60i across c and 30 + 80i along c.", "ε₁ only grazes zero at the plasmon of 13.56 eV, so a small change in ε₁ would remove that crossing. At energies just above the plasmon it stays under 0.03, and it turns negative again at 13.75 eV. Its widest positive stretch after that is from 14.84 eV to the spectrum's end, at 24.00 eV."]}, "run_times": {"this_property": ["r²SCAN single point with independent-particle optics (6 atoms, 484 k-points, 57 empty bands, k·p interpolation between 242 of the k-points): 19 s on 16 vCPUs (Intel Xeon)."]}}